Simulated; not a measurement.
{"formula": "MgV4S8", "space_group": "F-43m", "property": "a calculation that gave no result", "of": {"calculation": "a fit to the energies of spin orders", "settings": {"transition": "Curie"}}, "method": {"name": "a fit to the energies of spin orders, for the crystal as relaxed in r²SCAN", "program": "The DFT code for the ground state"}, "notes": ["The remaining notes are on the crystal's structure and ground state.", "r²SCAN can choose the wrong magnetic order, or give one to a crystal that really has none."], "caution": "Some of these results are doubtful; see the notes after them.", "structure": {"cell": {"a": 9.869}, "sites": [["Mg", "4a", 0, 0, 0], ["V", "16e", 0.3888, 0.3888, 0.3888], ["S", "16e", 0.1388, 0.1388, 0.1388], ["S", "16e", 0.6246, 0.6246, 0.6246]], "relaxed_in": "r²SCAN", "starting_structure": "a calculated one from the Materials Project"}, "ground_state": {"method": "r²SCAN", "program": "dft", "energy_above_hull_meV_per_atom": 11, "magnetic_order": "ferromagnetic"}, "notes_on_the_results": {"notes": ["Those differ slightly, which adds to the error of any difference between the runs, and can by itself fail a check.", "The calculation in r²SCAN gave no ordering temperature. The couplings were to be fitted to the energies of collinear orders. 11 runs were made, in cells of up to 26 atoms, of which 4 are left out, for moments that changed their sizes or directions. The k-meshes have 36 to 125 points. That leaves too few to fix the couplings, so there are no values. Spins that turn over or change size with their order don't follow a Heisenberg model.", "The remaining notes are on the crystal's structure and ground state.", "Learned potentials relaxed some other structures of this formula and put them higher, and DFT didn't calculate them, so one may still be lower.", "Without a U, the gap in r²SCAN of a compound with moments on an open d shell can be several times too narrow."]}, "run_times": {"this_calculation": ["r²SCAN single point, 2 runs (spin-polarised): 48 s (26 atoms, 36 k-points) and 52 s (13 atoms, 5×5×5 k-mesh) on 4 vCPUs (AMD EPYC).", "r²SCAN single point (26 atoms, 36 k-points, spin-polarised): 28 s on 16 vCPUs (AMD EPYC).", "r²SCAN single point, 4 runs (spin-polarised): from 13 s (13 atoms, 5×5×5 k-mesh) to 28 s (26 atoms, 36 k-points) on 4 vCPUs (AMD EPYC), summing to 85 s.", "r²SCAN single point, 4 runs (26 atoms, 49 k-points, spin-polarised): 9 to 44 s each on 16 vCPUs (AMD EPYC), summing to 1.9 min.", "Together these used 50 vCPU-minutes."]}}